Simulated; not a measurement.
{"material": "P-6m2 WC(10-10) on P6₃/mmc Hf(10-11)", "family": "joints between two conductors", "design": {"substrate": "Hf", "film": "WC", "fit": 1}, "method": "One abrupt interface between two stoichiometric slabs in vacuum, at 0 K, with the film strained to the substrate. Indices are on the axes of each space group's standard setting. Each crystal was relaxed beforehand in r²SCAN+rVV10 in VASP. The learned potential PET-MAD ranked its faces and endings, and with D3 chose the arrangement, and but for magnetic metals and some other magnets set the film's thinning and inner displacements and each slab's far face, which DFT holds as they are. r²SCAN+rVV10 in our DFT code (PAW, 480 eV, dipole correction) relaxed up to 6 Å on each side of the interface, and the same atoms of each slab alone, for up to three pairs of endings. The values are those of the pair with the highest work of separation less the cost of its two cuts, which is the potential's less what the bare slabs gain in DFT.", "check_against_measurements": {"summary": "The works were compared with published values for 30 pairs. The 6 pairs of solid elements, whose values rest on estimated surface energies, were 0.27 J/m² off (root mean square), but the 24 of a metal on a carbide, nitride or boride, mostly measured as liquid drops and then raised by 28% (the median by which the solid metals' calculated surface energies exceed their liquids' measured surface tensions), were 1.3 J/m² too high on average, and their differences hardly beat predicting none (1.15 against 1.26 J/m²). The work functions of 41 faces, nearly all of elements, were 0.31 eV off, and 0.11 eV too low on average. Works between other compounds, and the distance, are unchecked. About a fifth of the library was added after this comparison: most of its magnets, ordered alloys and semimetals, every crystal of over 24 atoms, and those with Pr, Nd or a noble gas.", "properties": {"work of separation": {"bar": "missed, with an error in a change of 1.18 J/m², against a bar of 0.45 and 1.44 for predicting no change", "least_change_taken_as_resolved": "1.45 J/m²"}, "contact potential": {"bar": "missed, with an error in a change of 0.41 eV, against a bar of 0.30 and 0.82 for predicting no change", "least_change_taken_as_resolved": "0.45 eV"}}}, "warnings": ["Nothing tests how far the two crystals would react in time, or whether this interface could be grown. Other faces, endings or oxygen contents can give very different values."], "substrate": {"formula": "Hf", "space_group": "P6_3/mmc", "lattice_lengths_A": [3.183, 3.183, 5.022], "face": "(10-11)", "cells_in_the_ending": 1, "outer_planes_before_relaxing": "Hf, Hf at 0.4 Å, Hf at 2.4 Å, Hf at 2.8 Å", "bare_work_function_eV": 4.02}, "film": {"formula": "WC", "space_group": "P-6m2", "lattice_lengths_A": [2.905, 2.905, 2.833], "face": "(10-10)", "cells_in_the_ending": 1, "outer_planes_before_relaxing": "C, W at 0.8 Å, C at 2.5 Å", "on_the_relaxed_bare_face": "each element's outermost atom lies at a depth of 0.0 Å for C and 0.6 Å for W", "note": "The lattice lengths are the unstrained crystal's, and the bare levels the strained film's.", "bare_work_function_eV": 5.52}, "fit": "9 cells of WC(10-10) on 4 of Hf(10-11), with [1-21-6] along [1-210], in 72.9 Å² and 130 atoms; the film is strained by +1.1% and −2.6% in the plane and +0.5% along its normal", "values": {"work_of_separation_J_per_m2": 5.43, "shortest_distance_across_A": 2.16, "contact_potential_eV": 1.5}, "standard_errors": {}, "definitions": {"work_of_separation_J_per_m2": "The energy to part the interface into two relaxed slabs, with the film still strained.", "shortest_distance_across_A": "The shortest distance between an atom of the substrate and one of the film.", "contact_potential_eV": "The film's work function less the substrate's, on the bare faces that join."}, "search": ["the learned potential PET-MAD, with D3's dispersion, relaxed 32 placings, and has a work of separation of 5.42 J/m² for this one", "Hf ends, before relaxing and in one cell of its face, in Hf, Hf at 0.4 Å, Hf at 2.4 Å, Hf at 2.8 Å", "WC ends, before relaxing and in one cell of its face, in C, W at 0.8 Å, C at 2.5 Å"], "other_endings": [], "bonding": "shortest distance across 2.16 Å (C–Hf, the film's atom first); contacts within 1.17 times their covalent radii and 0.7 Å of both atoms' shortest: C–Hf 30.2 per nm² at 2.16–2.83 Å, W–Hf 6.9 per nm² at 2.61–2.89 Å", "structure": {"cell_A": [[6.365, 0.0, 0.0], [-3.183, 11.457, 0.0], [0.0, 0.0, 35.84]], "symbols": "Hf Hf Hf Hf Hf Hf Hf Hf Hf Hf Hf Hf Hf Hf Hf Hf Hf Hf Hf Hf Hf Hf Hf Hf Hf Hf Hf Hf Hf Hf Hf Hf Hf Hf Hf Hf Hf Hf Hf Hf W C W C W C W C W C W C W C W C W C W C W C W C W C W C W C W C W C W C W C W C W C W C W C W C W C W C W C W C W C W C W C W C W C W C W C W C W C W C W C W C W C W C W C W C W C", "substrate_atoms": 40, "positions_from_the_learned_potential_A": [[0.0, 1.16, 6.63], [-0.0, 4.31, 7.0], [1.59, 2.43, 8.88], [1.59, 5.52, 9.36], [0.0, 3.73, 11.37], [1.59, 1.09, 11.77], [1.6, 5.08, 13.92], [0.02, 2.39, 14.13], [1.99, 0.64, 16.33], [1.09, 3.66, 16.53], [-1.59, 6.89, 6.63], [-1.6, 10.04, 7.0], [0.0, 8.16, 8.88], [-0.0, 11.25, 9.36], [-1.59, 9.46, 11.37], [-0.0, 6.82, 11.77], [0.0, 10.77, 13.85], [-1.62, 8.09, 14.09], [-0.17, 6.42, 16.35], [0.7, 9.4, 16.61], [3.18, 1.16, 6.63], [3.18, 4.31, 7.0], [4.78, 2.43, 8.88], [4.77, 5.52, 9.36], [3.18, 3.73, 11.37], [4.77, 1.09, 11.77], [4.78, 5.06, 13.87], [3.23, 2.39, 14.19], [5.23, 0.89, 16.6], [4.19, 3.78, 16.65], [1.59, 6.89, 6.63], [1.59, 10.04, 7.0], [3.19, 8.16, 8.88], [3.18, 11.25, 9.36], [1.59, 9.46, 11.37], [3.18, 6.82, 11.77], [3.18, 10.83, 13.89], [1.57, 8.15, 14.09], [2.82, 6.72, 16.36], [-2.49, 9.47, 16.48], [2.75, 1.81, 29.21], [2.22, 3.72, 28.47], [3.46, 3.09, 26.76], [1.52, 2.45, 25.91], [2.76, 1.81, 24.22], [2.23, 3.72, 23.38], [3.46, 3.08, 21.7], [1.52, 2.45, 20.83], [2.75, 1.8, 19.09], [2.32, 3.75, 18.35], [5.23, 0.54, 29.21], [4.7, 2.45, 28.47], [-0.43, 1.81, 26.76], [3.99, 1.18, 25.91], [5.23, 0.54, 24.22], [4.7, 2.45, 23.38], [-0.42, 1.81, 21.7], [3.97, 1.17, 20.87], [5.24, 0.54, 19.26], [4.7, 2.41, 18.39], [0.28, 3.09, 29.21], [-0.25, 5.0, 28.47], [0.99, 4.36, 26.76], [-0.96, 3.72, 25.91], [0.28, 3.09, 24.22], [-0.25, 5.0, 23.38], [0.99, 4.36, 21.68], [-0.95, 3.72, 20.89], [0.27, 3.08, 19.18], [-0.29, 4.93, 18.18], [1.69, 5.63, 29.21], [1.16, 7.54, 28.47], [2.4, 6.91, 26.76], [0.46, 6.27, 25.91], [1.69, 5.63, 24.22], [1.17, 7.54, 23.38], [2.4, 6.91, 21.68], [0.46, 6.27, 20.8], [1.68, 5.63, 19.06], [1.13, 7.54, 18.16], [4.17, 4.36, 29.21], [3.64, 6.27, 28.47], [-1.49, 5.63, 26.76], [2.93, 5.0, 25.91], [4.17, 4.36, 24.22], [3.64, 6.27, 23.38], [-1.49, 5.64, 21.69], [2.91, 5.01, 20.86], [4.18, 4.35, 19.28], [3.66, 6.21, 18.35], [-0.78, 6.9, 29.21], [-1.31, 8.81, 28.47], [-0.07, 8.18, 26.76], [-2.02, 7.54, 25.91], [-0.78, 6.91, 24.22], [-1.31, 8.82, 23.38], [-0.08, 8.17, 21.68], [-2.03, 7.55, 20.82], [-0.79, 6.89, 19.13], [-1.26, 8.83, 18.29], [0.63, 9.45, 29.21], [0.1, 11.36, 28.47], [1.34, 10.73, 26.76], [-0.61, 10.09, 25.91], [0.63, 9.45, 24.22], [0.1, 11.36, 23.38], [1.34, 10.72, 21.7], [-0.62, 10.1, 20.85], [0.63, 9.45, 19.24], [0.16, 11.35, 18.2], [3.11, 8.18, 29.21], [2.58, 10.09, 28.47], [-2.55, 9.45, 26.76], [1.87, 8.82, 25.91], [3.11, 8.18, 24.22], [2.58, 10.09, 23.38], [-2.55, 9.45, 21.68], [1.89, 8.8, 20.84], [3.11, 8.17, 19.07], [2.54, 10.14, 18.22], [-1.84, 10.72, 29.21], [0.81, 1.18, 28.47], [2.05, 0.54, 26.76], [-3.08, 11.36, 25.91], [-1.84, 10.73, 24.22], [0.81, 1.18, 23.38], [2.05, 0.54, 21.68], [-3.05, 11.35, 20.85], [-1.83, 10.75, 19.08], [0.77, 1.23, 18.22]], "relaxed_positions_A": [[0.0, 1.16, 6.63], [-0.0, 4.31, 7.0], [1.59, 2.43, 8.88], [1.59, 5.52, 9.36], [0.0, 3.73, 11.37], [1.59, 1.09, 11.77], [1.61, 5.03, 13.86], [0.01, 2.35, 14.15], [2.02, 0.64, 16.35], [1.13, 3.6, 16.56], [-1.59, 6.89, 6.63], [-1.6, 10.04, 7.0], [0.0, 8.16, 8.88], [-0.0, 11.25, 9.36], [-1.59, 9.46, 11.37], [0.0, 6.82, 11.77], [-0.0, 10.73, 13.81], [-1.62, 8.06, 14.1], [-0.12, 6.37, 16.36], [0.72, 9.37, 16.63], [3.18, 1.16, 6.63], [3.18, 4.31, 7.0], [4.78, 2.43, 8.88], [4.77, 5.52, 9.36], [3.18, 3.73, 11.37], [4.77, 1.09, 11.77], [4.76, 5.02, 13.83], [3.21, 2.36, 14.16], [5.25, 0.84, 16.63], [4.26, 3.74, 16.61], [1.59, 6.89, 6.63], [1.59, 10.04, 7.0], [3.19, 8.16, 8.88], [3.18, 11.25, 9.36], [1.59, 9.46, 11.37], [3.18, 6.82, 11.77], [3.15, 10.78, 13.82], [1.54, 8.12, 14.08], [2.87, 6.72, 16.37], [-2.47, 9.49, 16.49], [2.76, 1.87, 29.18], [2.23, 3.78, 28.45], [3.46, 3.14, 26.74], [1.52, 2.5, 25.88], [2.76, 1.87, 24.2], [2.23, 3.78, 23.35], [3.46, 3.14, 21.67], [1.54, 2.5, 20.81], [2.79, 1.87, 19.07], [2.37, 3.81, 18.31], [5.23, 0.59, 29.18], [4.7, 2.5, 28.45], [-0.42, 1.87, 26.74], [3.99, 1.23, 25.88], [5.23, 0.59, 24.2], [4.71, 2.5, 23.35], [-0.42, 1.86, 21.69], [3.98, 1.23, 20.85], [5.23, 0.57, 19.25], [4.74, 2.44, 18.37], [0.28, 3.14, 29.18], [-0.25, 5.05, 28.45], [0.99, 4.41, 26.74], [-0.96, 3.78, 25.88], [0.28, 3.14, 24.2], [-0.25, 5.05, 23.35], [0.99, 4.42, 21.66], [-0.95, 3.77, 20.85], [0.27, 3.12, 19.17], [-0.27, 4.95, 18.16], [1.7, 5.68, 29.18], [1.17, 7.59, 28.45], [2.4, 6.96, 26.74], [0.46, 6.32, 25.88], [1.7, 5.69, 24.2], [1.17, 7.6, 23.35], [2.4, 6.96, 21.66], [0.46, 6.32, 20.78], [1.71, 5.69, 19.07], [1.15, 7.55, 18.13], [4.17, 4.41, 29.18], [3.64, 6.32, 28.45], [-1.49, 5.69, 26.74], [2.93, 5.05, 25.88], [4.17, 4.41, 24.2], [3.64, 6.32, 23.35], [-1.48, 5.7, 21.67], [2.93, 5.06, 20.84], [4.2, 4.43, 19.23], [3.67, 6.31, 18.35], [-0.78, 6.96, 29.18], [-1.31, 8.87, 28.45], [-0.07, 8.23, 26.74], [-2.02, 7.6, 25.88], [-0.78, 6.96, 24.2], [-1.31, 8.87, 23.35], [-0.07, 8.22, 21.66], [-2.02, 7.61, 20.8], [-0.78, 6.97, 19.11], [-1.25, 8.91, 18.27], [0.64, 9.5, 29.18], [0.1, 11.41, 28.45], [1.34, 10.78, 26.74], [-0.6, 10.14, 25.88], [0.64, 9.51, 24.2], [0.11, 11.41, 23.35], [1.35, 10.77, 21.69], [-0.62, 10.16, 20.83], [0.63, 9.52, 19.24], [0.16, 11.4, 18.16], [3.11, 8.23, 29.18], [2.58, 10.14, 28.45], [-2.55, 9.51, 26.74], [1.87, 8.87, 25.88], [3.11, 8.23, 24.2], [2.58, 10.14, 23.35], [-2.54, 9.5, 21.66], [1.89, 8.86, 20.82], [3.11, 8.23, 19.07], [2.53, 10.19, 18.16], [-1.84, 10.78, 29.18], [0.81, 1.23, 28.45], [2.05, 0.59, 26.74], [-3.08, 11.42, 25.88], [-1.84, 10.78, 24.2], [0.82, 1.23, 23.35], [2.05, 0.6, 21.67], [-3.05, 11.4, 20.84], [-1.83, 10.81, 19.07], [0.8, 1.3, 18.19]], "largest_force_eV_per_A": 0.074}, "run_times": ["structure search with the learned potential PET-MAD and D3 (130 atoms): 245 s on 16 vCPUs (AMD EPYC).", "r²SCAN+rVV10 relaxation of a slab in our DFT code, 3 runs (40 to 130 atoms): 85 to 710 s each on 16 vCPUs (AMD EPYC, Intel Xeon).", "r²SCAN+rVV10 single point of a slab in our DFT code, 3 runs (40 to 130 atoms): 58 to 465 s each on 16 vCPUs (AMD EPYC)."]}